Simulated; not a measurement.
{"formula": "SrAu2Al2", "space_group": "I4/mmm", "property": "Bader charges", "method": {"name": "r²SCAN, with Bader's analysis of the density", "program": "our DFT code", "known_error": "In our tests on over 100 crystals, our DFT code's and VASP's mean charges of an element differed by 0.01 e in the median, and by about 0.3 e at most, in perchlorates, where our DFT code's match a calculation with all the electrons."}, "notes": ["A Bader charge is not an oxidation state: in a salt it's usually smaller, and in an alloy it also counts how the atoms share the space.", "Our own script averages the atoms' charges, and gives any maximum of the density on a bond between two like atoms of a non-metal or metalloid to those atoms.", "Electrons between the atoms, as in an electride, count as an atom's unless the density has a maximum there.", "The values leave out spin–orbit coupling."], "caution": "The crystal's structure or ground state is in some doubt; see the notes after the results.", "structure": {"cell": {"a": 4.591, "c": 10.326}, "sites": [["Sr", "2a", 0, 0, 0], ["Au", "4d", 0, 0.5, 0.25], ["Al", "4e", 0, 0, 0.3677]], "relaxed_in": "r²SCAN", "starting_structure": "a calculated one from the Open Quantum Materials Database"}, "values": {"mean_charges_e": {"Sr": 1.42, "Au": -1.8, "Al": 1.09}, "mean_basin_volumes_Å3": {"Sr": 19.1, "Au": 31.0, "Al": 13.9}}, "ground_state": {"method": "r²SCAN", "program": "our DFT code", "energy_above_hull_meV_per_atom": 88, "magnetic_order": "none"}, "notes_on_the_results": {"notes": ["The remaining notes are on the crystal's structure and ground state.", "The crystal lies 88 meV per atom above another structure of this formula, one from OQMD in space group I4/mmm too but with its atoms arranged differently.", "Another structure of this formula, one from the Materials Project in space group P4/nmm, lies 80 meV per atom below the crystal."]}, "run_times": {"this_property": ["Our DFT code, r²SCAN single point with Bader charges (5 atoms, 864 k-points): 11 s on 4 vCPUs (AMD EPYC)."]}}